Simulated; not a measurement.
{"formula": "C4H16I4N2O2Pb", "space_group": "P2_1/c", "property": "surface energy and band edges", "of": {"face": "(0 0 1)", "termination": "I (out of HI), with H at 0.34 Å, H (out of HI) at 0.90 Å and H at 1.07 Å beneath it as cut"}, "method": {"name": "r²SCAN+rVV10 on a slab, with HSE06 for the band edges that are marked so", "program": "dft", "known_error": "In our tests on ten faces, ionisation energies were on average 0.4 eV off in HSE06 and 0.8 in r²SCAN, and up to 1.1 and 1.7 too low (MgO), and seven faces' affinities 0.3 and 0.4 eV off on average, and up to 0.9 and 1.2; the surface energy is untested."}, "notes": ["Layers, chains or molecules can stay where the learned potential left them, with forces under the limit, so the outer atoms' moves are unsure.", "The cut isn't flat, but goes round some atoms.", "The cut breaks 2.2 Pb–I (3.23 Å) bonds per nm², besides 2.2 H–I (2.70 Å) contacts, for the two new faces together.", "The slab is bare and stoichiometric. A learned potential (PET-OMat) chose its cut and starting positions, from which r²SCAN+rVV10 relaxed it, with its middle held. A reconstruction may have been missed.", "The remaining notes are on the crystal's structure and ground state.", "The gap in r²SCAN+rVV10 is typically 20 to 30% too narrow, by our tests.", "With spin–orbit coupling a gap in r²SCAN+rVV10 is usually too narrow, so it needn't be nearer the real one than the gap without."], "caution": "The crystal's structure or ground state is in some doubt; see the notes after the results.", "values": {"surface_energy_J_per_m2": 0.23, "ionisation_energy_eV": 5.77, "electron_affinity_eV": 3.49, "ionisation_energy_hse06_eV": 5.96, "electron_affinity_hse06_eV": 3.39, "gap_at_face_eV": 2.28, "tensile_surface_stress_averaged_over_directions_N_per_m": 0.0, "outer_atoms_move_out_from_slab_middle_A": {"I": -0.35}}, "structure": {"cell": {"a": 10.097, "b": 8.972, "c": 8.88, "beta": 100.34}, "sites": [["N", "4e", 0.2829, 0.0763, 0.4768], ["H", "4e", 0.2064, 0.0097, 0.4215], ["H", "4e", 0.2507, 0.1854, 0.4734], ["H", "4e", 0.2497, 0.0579, 0.7033], ["H", "4e", 0.2617, 0.6973, 0.1034], ["H", "4e", 0.3624, 0.0737, 0.4187], ["H", "4e", 0.3881, 0.6671, 0.2667], ["H", "4e", 0.4189, 0.0928, 0.6832], ["H", "4e", 0.4555, 0.7241, 0.5426], ["Pb", "2a", 0, 0, 0], ["C", "4e", 0.3283, 0.029, 0.639], ["C", "4e", 0.3543, 0.6359, 0.1468], ["O", "4e", 0.4543, 0.6685, 0.0565], ["I", "4e", 0.0237, 0.6998, 0.8058], ["I", "4e", 0.3188, 0.0415, 0.0733]], "relaxed_in": "r²SCAN+rVV10", "starting_structure": "a measured one from the Crystallography Open Database", "slab": {"atoms": 174, "thickness_A": 26.2, "surface_cell": {"a": 8.97, "b": 10.1, "gamma": 90.0}}}, "ground_state": {"method": "r²SCAN+rVV10", "program": "dft", "energy_above_hull_meV_per_atom": 86, "magnetic_order": "none"}, "notes_on_the_results": {"notes": ["The values leave out spin–orbit coupling, which takes the crystal's gap from 2.28 to 1.39 eV, and can move both band edges.", "Another cut of this face gives 0.19 J/m².", "The remaining notes are on the crystal's structure and ground state.", "The ground state's band edges weren't searched for again with spin–orbit coupling, so its gap with that may be too wide."]}, "run_times": {"this_property": ["The learned potential PET-OMat, first guess at the structure, which DFT may not use (58 atoms): 24 s on 4 vCPUs (AMD EPYC).", "The learned potential PET-OMat, screening and relaxations of candidate slabs, 4 runs: from 5.8 min (at most 128 atoms, 1 face) to 18 min (at most 128 atoms, 8 faces) on 16 vCPUs (AMD EPYC), summing to 48 min.", "r²SCAN+rVV10 relaxation in a fixed cell, 8 runs (4 k-points, cell with vacuum): from 73 s (116 atoms, 13 steps) to 8.5 min (174 atoms, 16 steps) on 16 vCPUs, summing to 30 min.", "r²SCAN+rVV10 single point, 15 runs: from 11 s (58 atoms, 3×3×3 k-mesh) to 2.2 min (174 atoms, 6 k-points, cell with vacuum) on 16 vCPUs, summing to 14 min.", "r²SCAN+rVV10 single point with band energies, 6 runs: from 8 s (58 atoms, 18 k-points, bands at 1 k-point) to 6.2 min (174 atoms, 6 k-points, bands at 17 k-points, cell with vacuum) on 16 vCPUs, summing to 16 min.", "HSE06 single point with band energies (58 atoms, 12 k-points, bands at 2 k-points): 65 s on 32 vCPUs (Intel Xeon).", "HSE06 single point, 4 runs (116 atoms, 4 k-points, cell with vacuum): 2.3 to 5.1 min each on 16 vCPUs (Intel Xeon), summing to 16 min.", "Together these used 33 vCPU-hours.", "These runs were for 4 cuts of its faces together."]}}